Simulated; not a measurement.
{"formula": "MnAuZn2", "space_group": "Fm-3m", "property": "relaxed structure and formation energy", "method": {"name": "r²SCAN", "program": "our DFT code", "known_error": "On magnetic metals in our tests, it missed measured formation enthalpies by 0.08 eV per atom and volumes by 2% on average. Its competing phases and elements may have used any of our builds. Put on one zero, their energies agreed within 0.13 meV per atom in nine of ten, but about one magnetic run in fifty ended in another state."}, "notes": ["A learned potential took the relaxation's first steps, and DFT finished it. No distortion of lower symmetry was looked for, except any that an order of spins or orbitals brings, so the crystal may be unstable against one.", "The values with spin–orbit coupling rest on a further run, with no atom moved and the spins started along c. All the others leave it out. In our tests on six compounds, our DFT code and VASP differed by 0.01 eV per atom on average in the coupling's effect on the formation energy.", "The hull is built from a list of measured and predicted phases of these elements, in the same method. Most of those were relaxed by a learned potential and then loosely by DFT, which in a few left the potential's cell as it was.", "In our tests the cohesive energies of 22 transition metals missed by 0.4 eV per atom on average, and a compound carries its elements' errors in proportion.", "The states at the Fermi level are averaged over about 0.1 eV.", "The formation energy is relative to antiferromagnetic δ-Mn (lower in r²SCAN than its usual form), fcc Au and hcp Zn.", "Our list of phases has no other structure of this formula, so none was compared.", "r²SCAN can give a metal moments that are too large, or that the real one lacks, and can choose the wrong order."], "caution": "Some of these results are doubtful; see the notes after them.", "values": {"formation_energy_eV_per_atom": -0.19, "energy_above_hull_meV_per_atom": 36, "cohesive_energy_eV_per_atom": 2.59, "band_gap_eV": 0.0, "states_at_fermi_level_per_eV_per_atom": 0.28, "unenhanced_sommerfeld_coefficient_mJ_per_K2_per_mol_of_atoms": 0.66, "density_g_per_cm3": 10.67, "volume_Å3_per_atom": 14.89, "magnetic_order": "ferromagnetic", "kind_of_order_is_decided_in_this_method": true, "net_moment_μB_per_formula_unit": 4.08, "formation_energy_with_spin_orbit_eV_per_atom": -0.206, "band_gap_with_spin_orbit_eV": 0.0, "states_at_fermi_level_with_spin_orbit_per_eV_per_atom": 0.27, "dimensions_of_bonding": 3, "is_polar": false, "nearest_neighbours_Å": {"Au–Zn": 2.68, "Mn–Zn": 2.68}, "neighbours": {"Mn": "8 Zn at 2.68 Å and 6 Au at 3.10 Å", "Au": "8 Zn at 2.68 Å and 6 Mn at 3.10 Å", "Zn": "4 Au at 2.68 Å, 4 Mn at 2.68 Å and 6 Zn at 3.10 Å"}, "lowest_mixture_of_other_formulas": [{"formula": "AuZn3", "space_group": "Pm-3n", "share_of_atoms": 0.556, "formation_energy_eV_per_atom": -0.18, "structure_is_from": "the Materials Project"}, {"formula": "Mn2Au", "space_group": "I4/mmm", "share_of_atoms": 0.333, "formation_energy_eV_per_atom": -0.344, "structure_is_from": "the Materials Project"}, {"formula": "MnZn3", "space_group": "Pm-3m", "share_of_atoms": 0.111, "formation_energy_eV_per_atom": -0.101, "structure_is_from": "the Materials Project"}], "energy_above_that_mixture_meV_per_atom": 36}, "structure": {"cell": {"a": 6.2}, "sites": [["Mn", "4a", 0, 0, 0], ["Au", "4b", 0.5, 0.5, 0.5], ["Zn", "8c", 0.25, 0.25, 0.25]], "relaxed_in": "r²SCAN", "before_relaxation": {"source": "a calculated one from the Open Quantum Materials Database", "space_group": "Fm-3m", "cell": {"a": 6.229}, "sites": [["Mn", "4a", 0, 0, 0], ["Au", "4b", 0.5, 0.5, 0.5], ["Zn", "8c", 0.25, 0.25, 0.25]]}}, "notes_on_the_results": {"notes": ["In a separate calculation of its elastic constants at 0 K, a strain lowered the structure's energy, so it came out mechanically unstable. These values are for it undistorted."]}, "run_times": {"relaxation_and_ground_state": ["The learned potential PET-OMat, first guess at the structure, which DFT may not use (4 atoms): 12 s on 4 vCPUs (AMD EPYC).", "Our DFT code, r²SCAN single point, 8 runs (spin-polarised): from 5 s (4 atoms, 6×6×6 k-mesh) to 25 s (8 atoms, 720 k-points) on 4 vCPUs (AMD EPYC), summing to 98 s.", "Our DFT code, r²SCAN single point, 3 runs (16 atoms, spin-polarised): from 10 s (256 k-points, light settings) to 13 s (384 k-points) on 16 vCPUs (AMD EPYC), summing to 35 s.", "Our DFT code, r²SCAN relaxation (4 atoms, 9×9×9 k-mesh, spin-polarised, 5 steps): 10 s on 4 vCPUs (AMD EPYC).", "Our DFT code, r²SCAN relaxation, 6 runs (spin-polarised): from 7 s (4 atoms, 15×15×15 k-mesh, 5 steps) to 19 s (16 atoms, 144 k-points, 8 steps) on 16 vCPUs (AMD EPYC), summing to 80 s.", "Our DFT code, r²SCAN single point with band energies (4 atoms, 15×15×15 k-mesh, bands at 132 k-points, spin-polarised): 19 s on 4 vCPUs (AMD EPYC).", "Our DFT code, r²SCAN single point with density of states (4 atoms, 13×13×13 k-mesh, spin-polarised): 13 s on 4 vCPUs (AMD EPYC).", "Our DFT code, r²SCAN+SOC single point with density of states (4 atoms, 13×13×13 k-mesh): 21 s on 16 vCPUs (AMD EPYC).", "Together these used 46 vCPU-minutes."]}}